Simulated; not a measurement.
{"formula": "CaRh2Sb2", "space_group": "C2/m", "property": "orbital make-up of the electronic states", "method": {"name": "r²SCAN, with Löwdin's projections of the states", "program": "our DFT code", "known_error": "In our tests on 61 crystals, our DFT code and VASP agreed within 0.05 eV on a centre and 1 point on a share nine times in ten, but another choice of orbitals often changes a share by 10 to 60% of itself, and typically moves a centre by 0.1 eV, or by 0.3 for an early metal's d and 0.7 for a metal's p."}, "notes": ["Our DFT code projects the states on free atoms' orbitals, made orthogonal by Löwdin's method, and our own script averages over energy, so counts and shares are approximate.", "A shell's centre is the mean energy of the middle 80% of its filled states, over all its element's atoms, and its marks are the means around their 10% and 90% points. Its count includes its share of the bonds, so a formally empty shell has one too.", "Energies are from the Fermi level, and states are counted down to −12 eV, or −17 for Sb 5s and Sb 5p. A shell may have gaps between its marks, so its centre is a mean and needn't be a level. Weight in a distant band can pull a mark far out, and the centre too.", "Densities of states are of both spins, and are converged to about 5%, except beside narrow peaks and in dips. Those at the Fermi level are averaged over about 0.1 eV, so beside a steep edge they take in its tail.", "The rest of the states lies in shells that aren't named, such as most elements' outer s, or in no orbital, as between the atoms. Most metals' empty p shells aren't projected on, so their neighbours' counts and shares take in part of that weight.", "The empty d shell of Ca is projected on for the shares, and not for the counts.", "The d shell of Ca is wide enough to take in part of the neighbours' states, so its weight at the Fermi level can be too high.", "These states are calculated without spin–orbit coupling, which would split Sb 5p."], "structure": {"cell": {"a": 5.975, "b": 7.161, "c": 5.759, "beta": 116.58}, "sites": [["Ca", "2a", 0, 0, 0], ["Rh", "4h", 0, 0.2114, 0.5], ["Sb", "4i", 0.3884, 0, 0.7089]], "relaxed_in": "r²SCAN", "starting_structure": "a calculated one from the Alexandria database"}, "values": {"filled_shells": {"Rh 4d": {"electrons_per_atom": 8.6, "centre_eV": -2.48, "lower_mark_eV": -4.5, "upper_mark_eV": -1.0}, "Sb 5s": {"electrons_per_atom": 1.6, "centre_eV": -10.04, "lower_mark_eV": -11.4, "upper_mark_eV": -4.7}, "Sb 5p": {"electrons_per_atom": 3.5, "centre_eV": -3.8, "lower_mark_eV": -5.9, "upper_mark_eV": -0.9}}, "states_at_the_fermi_level_per_eV_per_atom": 0.34, "mean_states_per_eV_per_atom_in_ranges_from_the_fermi_level": {"−1.5 to 0 eV": 0.68, "−0.3 to 0 eV": 0.39, "0 to 0.3 eV": 0.32, "0 to 1.5 eV": 0.4}, "shares_at_the_fermi_level_percent": {"Rh 4d": 44, "Sb 5p": 30, "Ca 3d": 11, "Sb 5s": 4, "the rest": 11}, "states_at_the_fermi_level_per_eV_per_atom_of_its_element": {"Ca 3d": 0.18, "Rh 4d": 0.37, "Sb 5s": 0.038, "Sb 5p": 0.26}}, "ground_state": {"method": "r²SCAN", "program": "our DFT code", "energy_above_hull_meV_per_atom": 50, "magnetic_order": "none"}, "notes_on_the_results": {"notes": ["Within 1.5 eV of the Fermi level the density of states, per eV and atom and averaged over about 0.1 eV, is highest (1.18) at the lower end of that range. Within 1.5 eV of the Fermi level it is lowest (0.31) at +0.20 eV."]}, "run_times": {"this_property": ["Our DFT code, r²SCAN single point with density of states, 2 runs (5 atoms, 448 k-points, 2,925-point k-mesh for the density of states): 31 s each on 16 vCPUs (Intel Xeon).", "Of these, the runs added for the analysis of the shells (methods run: r²SCAN) used 8.3 vCPU-minutes.", "Of these, the runs added for the analysis of the Fermi level (methods run: r²SCAN) used 8.3 vCPU-minutes.", "A calculation may also rest on runs that weren't added for it."]}}